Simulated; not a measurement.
{"material": "amorphous SiO₂/largely crystalline HfO₂ with an oxide layer of 75% Nb and 25% Ca", "family": "dipole layers between amorphous silica and largely crystalline hafnia", "design": {"dopant": "Ca", "codopant": "Nb", "share": 75}, "added_cations_1e14_per_cm2": {"Ca": 1.81, "Nb": 5.44}, "method": "Learned potentials made this structure. NEP89 quenched the two films, and PET-MAD relaxed them, and then, with every mass set to 25 u, melted the middle of the stack at 5000 K, held it at 3200 K for 4.5 ps, cooled it to 1400 K in 9 ps and then to 100 K, and relaxed it. r²SCAN at 500 eV (PAW, Γ point, dipole correction) then relaxed it for up to 12 steps, towards 0.12 eV/Å. Atoms tagged 0 stayed where the potentials put them, and those tagged 2 moved as one body. The undoped stacks' and crystalline oxides' values were calculated beforehand in the DFT code, with the same PAW files. A threshold shift is the vacuum step of a blank, which is the same stack with a layer of HfO₂, less this stack's.", "check_against_measurements": "This method missed its check: for six elements, differences between mean shifts were 0.32 V off, where 0.25 was allowed and predicting no change gives 0.44. That supports a large change's direction, and not its size. The other quantities are unchecked. No measured shift was compared for Ca. No measured shift was compared for Nb.", "limits": "There is no silicon channel, gate metal or fixed charge, and the layer was put at the interface by hand. The potentials have no explicit long-range electrostatics. PET-MAD's energies favour large dipoles more than r²SCAN's do, so it probably exaggerates differences between layers. The slab's free faces can set its gap. The melt's height is fixed by an assumed volume for each oxide, which the added thickness mostly repeats.", "note": "This is one small glass. Its step scatters from glass to glass by 0.6 to 1.2 V, depending on the layer, so only the mean of many is a prediction. A state's shares are as the DFT code divides it among the atoms, and another division would give other shares.", "zero_of_the_shifts": "The blank only adds HfO₂ to HfO₂, which should shift nothing, yet its vacuum step lies 0.26 ± 0.05 V from that of the stack with no layer, for an unknown cause. So the zero of these shifts is unsure by about that much, and those from the blank were mostly more negative than the measured ones.", "threshold_shift_of_all_cells_V": {"mean": -0.289, "standard_error": 0.073, "cells": 126, "mean_from_the_stack_with_no_layer": -0.029}, "r2SCAN": {"vacuum_step_hafnia_less_silica_eV": -0.844, "slab_gap_eV": 2.971, "highest_filled_state_shares": {"O": 0.95, "Si": 0.03, "Hf": 0.0, "Ca": 0.01, "Nb": 0.01}, "lowest_empty_state_shares": {"O": 0.32, "Si": 0.0, "Hf": 0.03, "Ca": 0.0, "Nb": 0.65}, "threshold_shift_V": 0.297, "largest_force_left_eV_per_angstrom": 0.072, "dopants": {"Ca": {"effective_coordination_number": 4.32, "oxygen_bond_angstrom": 2.323, "share_of_its_oxygens_on_Si": 0.9, "share_of_its_oxygens_on_Hf": 0.3}, "Nb": {"effective_coordination_number": 4.21, "oxygen_bond_angstrom": 1.891, "share_of_its_oxygens_on_Si": 0.17, "share_of_its_oxygens_on_Hf": 0.61}}, "Si_O_Si_bridges": 42, "oxygens_on_one_Si": 13, "O_O_bonds": 0}, "structure_from_the_learned_potentials": {"cell_angstrom": [10.5, 10.5, 30.0], "elements": "O O Si Si O O O O O Si O O O Si Si Si O O Si O Si O O Si O Si O Si O O O O O O O Si Si O Si O Si Si Si O O O Si Si O Si O O O O Si O O Si O O O O O O Si O O O O O Si O Hf O O O O Hf Hf Hf O O O O O Hf O Hf O Hf O O O O Hf Hf O O Hf O O O Hf Hf Hf O O O O Hf O O Hf O O Hf Hf O O O O O O O O Hf O Hf O O O O Hf O O O Hf Hf O Hf O O Hf O O Ca Nb Nb Ca O O O O O Nb O O Nb O O Nb Nb O O O O O O O", "tags": "0101110001010011111010110011101101100000001000010100000110111011010100112212122211112121211122221212111212221122211211221221111211121221222112121111111111111111111111111", "positions_angstrom": [[4.548, 9.423, 6.496], [9.882, 3.458, 9.546], [1.286, 8.733, 9.105], [0.718, 2.636, 9.91], [2.143, 5.063, 15.052], [4.097, 0.102, 10.389], [8.358, 1.677, 8.666], [8.595, 7.397, 7.959], [8.01, 4.345, 7.771], [4.809, 6.514, 10.443], [7.079, 8.586, 6.006], [0.583, 1.634, 11.197], [4.397, 6.359, 8.883], [4.321, 5.8, 7.386], [7.677, 5.295, 11.015], [7.234, 9.147, 17.377], [8.799, 8.273, 10.354], [7.36, 3.784, 10.792], [8.626, 4.591, 13.772], [0.946, 1.65, 8.648], [9.36, 7.16, 9.375], [2.76, 8.645, 8.417], [6.016, 1.568, 9.92], [1.265, 5.136, 13.716], [8.089, 6.135, 5.78], [7.242, 4.876, 6.427], [6.658, 9.679, 10.909], [4.364, 1.66, 9.967], [4.518, 8.042, 10.978], [6.336, 0.711, 5.524], [6.369, 6.264, 10.742], [3.85, 5.406, 11.158], [6.229, 2.314, 7.563], [1.97, 5.248, 18.785], [2.084, 4.255, 12.612], [0.662, 1.818, 7.037], [0.393, 9.435, 6.43], [3.767, 2.085, 8.498], [6.037, 2.273, 5.966], [2.039, 2.406, 6.461], [8.977, 3.139, 8.235], [6.831, 1.205, 8.564], [0.265, 0.039, 11.404], [0.237, 0.528, 6.131], [6.647, 10.227, 7.943], [4.456, 2.57, 5.825], [3.451, 2.866, 7.08], [8.109, 9.134, 11.505], [1.895, 8.942, 5.988], [2.967, 4.057, 11.272], [9.952, 2.892, 6.952], [6.951, 3.549, 5.454], [3.434, 4.455, 7.363], [9.718, 8.455, 5.837], [8.378, 7.651, 6.372], [3.94, 2.722, 11.131], [1.872, 3.749, 10.106], [3.227, 8.516, 6.843], [7.992, 8.48, 12.935], [8.13, 5.613, 12.596], [9.134, 10.472, 11.249], [3.613, 6.975, 6.516], [10.18, 3.682, 17.543], [7.922, 3.138, 13.58], [6.135, 9.835, 6.446], [8.906, 5.789, 10.057], [0.512, 7.299, 9.281], [5.037, 10.137, 12.772], [0.296, 9.447, 8.043], [5.799, 5.492, 6.82], [5.053, 9.559, 11.246], [1.2, 9.63, 10.432], [1.475, 0.123, 23.016], [5.31, 8.877, 22.537], [6.888, 8.937, 19.113], [0.107, 0.127, 24.489], [7.016, 6.882, 20.898], [9.312, 1.873, 24.116], [1.474, 7.123, 23.015], [9.312, 8.871, 24.119], [9.658, 3.784, 20.213], [10.254, 4.545, 13.837], [1.88, 0.112, 20.926], [4.255, 7.966, 18.899], [5.355, 7.126, 24.495], [0.223, 8.719, 17.151], [8.167, 0.123, 24.545], [3.133, 5.346, 20.432], [2.587, 1.873, 22.732], [3.851, 4.559, 15.937], [10.466, 6.727, 17.152], [2.483, 3.563, 20.949], [0.108, 7.126, 24.49], [8.167, 3.624, 24.543], [4.06, 8.872, 24.12], [6.724, 7.123, 23.021], [7.484, 5.346, 18.867], [0.06, 5.379, 22.532], [8.742, 2.021, 20.707], [7.835, 1.873, 22.733], [7.157, 3.65, 20.932], [7.269, 0.505, 20.9], [6.227, 3.699, 18.95], [1.475, 3.623, 23.015], [2.801, 8.953, 20.224], [8.166, 7.122, 24.546], [5.356, 0.125, 24.494], [7.836, 5.374, 22.732], [5.119, 4.207, 14.511], [3.206, 1.669, 20.529], [7.838, 8.872, 22.733], [5.356, 3.625, 24.495], [4.059, 5.373, 24.121], [7.297, 9.31, 15.526], [4.682, 8.777, 15.598], [4.06, 1.872, 24.122], [6.643, 3.144, 15.221], [2.323, 7.116, 20.917], [0.06, 8.878, 22.533], [5.309, 5.378, 22.538], [3.979, 6.435, 16.727], [0.107, 3.624, 24.488], [2.914, 3.624, 24.543], [7.676, 2.185, 18.793], [4.955, 2.22, 19.541], [6.064, 0.369, 19.371], [4.887, 5.275, 19.501], [6.724, 0.122, 23.022], [2.267, 1.698, 18.8], [1.932, 8.311, 15.925], [9.94, 6.365, 19.746], [2.915, 0.123, 24.544], [8.47, 5.362, 20.683], [0.06, 1.878, 22.53], [2.588, 8.874, 22.729], [9.902, 1.046, 19.497], [9.311, 5.373, 24.118], [6.723, 3.624, 23.021], [5.308, 1.878, 22.537], [9.526, 1.822, 17.746], [4.302, 10.341, 20.234], [2.914, 7.123, 24.542], [6.196, 7.023, 19.071], [2.587, 5.374, 22.731], [6.39, 0.058, 17.439], [7.697, 1.881, 11.685], [2.425, 1.191, 17.015], [1.366, 8.536, 13.945], [7.1, 7.213, 14.592], [8.89, 9.474, 17.475], [0.624, 9.94, 12.86], [5.758, 3.758, 16.997], [3.046, 8.837, 13.585], [8.403, 1.598, 16.038], [8.685, 10.437, 15.061], [2.865, 0.672, 14.919], [8.314, 0.609, 13.514], [0.163, 5.328, 18.389], [1.821, 8.739, 18.449], [3.045, 2.868, 16.535], [3.559, 8.218, 17.043], [4.48, 10.428, 14.568], [1.078, 6.754, 13.353], [7.866, 5.025, 15.148], [6.789, 7.554, 17.148], [3.631, 10.327, 17.299], [5.631, 1.369, 14.891], [10.227, 9.157, 15.164], [0.568, 0.628, 16.871]]}, "structure_after_r2SCAN": {"cell_angstrom": [10.5, 10.5, 30.0], "elements": "O O Si Si O O O O O Si O O O Si Si Si O O Si O Si O O Si O Si O Si O O O O O O O Si Si O Si O Si Si Si O O O Si Si O Si O O O O Si O O Si O O O O O O Si O O O O O Si O Hf O O O O Hf Hf Hf O O O O O Hf O Hf O Hf O O O O Hf Hf O O Hf O O O Hf Hf Hf O O O O Hf O O Hf O O Hf Hf O O O O O O O O Hf O Hf O O O O Hf O O O Hf Hf O Hf O O Hf O O Ca Nb Nb Ca O O O O O Nb O O Nb O O Nb Nb O O O O O O O", "tags": "0101110001010011111010110011101101100000001000010100000110111011010100112212122211112121211122221212111212221122211211221221111211121221222112121111111111111111111111111", "positions_angstrom": [[4.548, 9.423, 6.496], [9.884, 3.456, 9.545], [1.286, 8.733, 9.105], [0.725, 2.642, 9.908], [2.158, 5.086, 15.048], [4.105, 0.105, 10.375], [8.358, 1.677, 8.666], [8.595, 7.397, 7.959], [8.01, 4.345, 7.771], [4.816, 6.522, 10.438], [7.079, 8.586, 6.006], [0.614, 1.644, 11.198], [4.397, 6.359, 8.883], [4.321, 5.8, 7.386], [7.68, 5.304, 11.008], [7.228, 9.233, 17.397], [8.797, 8.29, 10.345], [7.36, 3.792, 10.776], [8.63, 4.617, 13.769], [0.946, 1.65, 8.648], [9.361, 7.17, 9.377], [2.76, 8.645, 8.417], [6.016, 1.582, 9.917], [1.268, 5.165, 13.718], [8.089, 6.135, 5.78], [7.242, 4.876, 6.427], [6.663, 9.694, 10.928], [4.364, 1.666, 9.965], [4.53, 8.05, 10.982], [6.336, 0.711, 5.524], [6.376, 6.272, 10.728], [3.859, 5.415, 11.155], [6.229, 2.314, 7.563], [1.95, 5.34, 18.815], [2.078, 4.289, 12.602], [0.662, 1.818, 7.037], [0.393, 9.435, 6.43], [3.767, 2.085, 8.498], [6.037, 2.273, 5.966], [2.039, 2.406, 6.461], [8.977, 3.139, 8.235], [6.831, 1.205, 8.564], [0.28, 0.052, 11.414], [0.237, 0.528, 6.131], [6.647, 10.227, 7.943], [4.456, 2.57, 5.825], [3.451, 2.866, 7.08], [8.122, 9.15, 11.507], [1.895, 8.942, 5.988], [2.964, 4.073, 11.268], [9.952, 2.892, 6.952], [6.951, 3.549, 5.454], [3.434, 4.455, 7.363], [9.718, 8.455, 5.837], [8.378, 7.651, 6.372], [3.927, 2.727, 11.128], [1.872, 3.766, 10.099], [3.227, 8.516, 6.843], [8.018, 8.488, 12.933], [8.141, 5.62, 12.579], [9.149, 10.487, 11.253], [3.613, 6.975, 6.516], [10.194, 3.74, 17.556], [7.914, 3.169, 13.584], [6.135, 9.835, 6.446], [8.911, 5.798, 10.055], [0.512, 7.299, 9.281], [5.0, 10.163, 12.766], [0.296, 9.447, 8.043], [5.799, 5.492, 6.82], [5.054, 9.573, 11.25], [1.198, 9.626, 10.439], [1.497, 0.222, 23.043], [5.332, 8.976, 22.564], [6.886, 9.033, 19.128], [0.129, 0.225, 24.516], [7.03, 6.989, 20.919], [9.334, 1.971, 24.143], [1.497, 7.222, 23.042], [9.334, 8.97, 24.146], [9.655, 3.888, 20.198], [10.259, 4.562, 13.837], [1.896, 0.211, 20.952], [4.25, 8.045, 18.938], [5.377, 7.224, 24.522], [0.222, 8.787, 17.184], [8.189, 0.221, 24.571], [3.127, 5.445, 20.448], [2.609, 1.972, 22.759], [3.861, 4.625, 15.956], [10.448, 6.798, 17.192], [2.491, 3.665, 20.975], [0.13, 7.224, 24.516], [8.189, 3.722, 24.57], [4.082, 8.97, 24.147], [6.746, 7.222, 23.048], [7.491, 5.446, 18.888], [0.082, 5.477, 22.558], [8.741, 2.115, 20.726], [7.857, 1.972, 22.759], [7.164, 3.748, 20.952], [7.272, 0.596, 20.92], [6.228, 3.795, 18.966], [1.497, 3.722, 23.042], [2.806, 9.055, 20.261], [8.188, 7.221, 24.572], [5.378, 0.223, 24.52], [7.858, 5.473, 22.758], [5.108, 4.259, 14.518], [3.212, 1.768, 20.551], [7.86, 8.971, 22.76], [5.378, 3.723, 24.522], [4.081, 5.471, 24.148], [7.306, 9.383, 15.536], [4.679, 8.878, 15.666], [4.082, 1.97, 24.148], [6.624, 3.191, 15.223], [2.334, 7.213, 20.948], [0.083, 8.976, 22.559], [5.331, 5.476, 22.564], [3.958, 6.514, 16.749], [0.129, 3.723, 24.514], [2.937, 3.722, 24.57], [7.67, 2.272, 18.808], [4.958, 2.329, 19.561], [6.071, 0.477, 19.383], [4.885, 5.366, 19.52], [6.746, 0.221, 23.048], [2.276, 1.8, 18.822], [1.917, 8.394, 15.966], [9.951, 6.459, 19.787], [2.937, 0.221, 24.57], [8.471, 5.466, 20.708], [0.082, 1.976, 22.557], [2.61, 8.972, 22.756], [9.894, 1.136, 19.524], [9.333, 5.471, 24.144], [6.746, 3.722, 23.048], [5.331, 1.977, 22.564], [9.525, 1.895, 17.763], [4.312, 10.442, 20.246], [2.936, 7.221, 24.569], [6.205, 7.116, 19.099], [2.609, 5.472, 22.757], [6.39, 0.146, 17.447], [7.687, 1.901, 11.696], [2.429, 1.261, 17.046], [1.356, 8.566, 13.978], [7.176, 7.266, 14.648], [8.884, 9.552, 17.487], [0.642, 9.986, 12.881], [5.786, 3.834, 17.001], [3.044, 8.852, 13.652], [8.414, 1.665, 16.038], [8.698, 10.502, 15.071], [2.864, 0.717, 14.96], [8.296, 0.626, 13.515], [0.137, 5.391, 18.428], [1.814, 8.818, 18.493], [3.098, 2.921, 16.557], [3.545, 8.294, 17.092], [4.468, 10.474, 14.576], [1.078, 6.785, 13.377], [7.879, 5.075, 15.139], [6.789, 7.634, 17.17], [3.623, 10.401, 17.375], [5.618, 1.418, 14.882], [10.224, 9.191, 15.186], [0.564, 0.699, 16.9]]}, "run_times": ["melt and quench of 2 cells with the learned potential PET-MAD, 64 runs (169 atoms): 3,051 to 6,367 s each on 4 vCPUs (AMD EPYC).", "r²SCAN relaxation, 128 runs (169 atoms): 98 to 828 s each on 16 vCPUs (AMD EPYC, Intel Xeon).", "HSE06 single point, 3 runs (169 atoms): 492 to 898 s each on 16 vCPUs (AMD EPYC, Intel Xeon)."]}